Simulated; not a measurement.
{"formula": "TiTa2Be9", "space_group": "R-3m", "property": "electric field gradients and quadrupole couplings", "method": {"name": "r²SCAN", "program": "dft", "known_error": "In our tests on 74 crystals, none a known magnet or with a U, 83 quadrupole couplings lay typically 10% from the measured ones, but small ones can be far off, and in four salts with nearly degenerate d orbitals Fe's Mössbauer splittings were mostly 1.6 to 3 times too large."}, "notes": ["The gradients are for atoms at rest. Vzz is the tensor's principal value of largest size. A coupling is the size of eQVzz/h, for the isotope's tabulated quadrupole moment Q (Stone, IAEA, INDC(NDS)-0833, 2021). A site's number counts its element's sites in the structure's order.", "Spin–orbit coupling is left out, which can move the gradients at and beside Ta. In our tests it moved some heavy elements' by next to nothing, and Bi's in Bi₂Se₃ by over half.", "The gradients are those of the magnetic state, whose order, uneven filling of the orbitals or slight distortion can give a site a gradient or an asymmetry that the structure's symmetry forbids. Where it makes a site's atoms differ, the largest is given. An NQR line leaves out the hyperfine field of that order, which would split it."], "caution": "The crystal's structure or ground state is in some doubt; see the notes after the results.", "values": {"sites": {"Ti": {"Vzz_1e21_V_per_m2": -2.57, "asymmetry": 0.05, "Vzz_axis": "along c", "isotope": "49Ti", "quadrupole_coupling_size_MHz": 15.3, "highest_NQR_line_MHz": 3.29}, "Ta": {"Vzz_1e21_V_per_m2": 15.6, "asymmetry": 0.01, "isotope": "181Ta", "quadrupole_coupling_size_MHz": 1195, "highest_NQR_line_MHz": 256}, "Be1": {"Vzz_1e21_V_per_m2": 0.36, "asymmetry": 0.01, "isotope": "9Be", "quadrupole_coupling_size_MHz": 0.456, "highest_NQR_line_MHz": 0.228}, "Be2": {"Vzz_1e21_V_per_m2": -0.19, "asymmetry": 0.01, "isotope": "9Be", "quadrupole_coupling_size_MHz": 0.246, "highest_NQR_line_MHz": 0.123}, "Be3": {"Vzz_1e21_V_per_m2": 0.19, "asymmetry": 0.22, "isotope": "9Be", "quadrupole_coupling_size_MHz": 0.247, "highest_NQR_line_MHz": 0.124}}}, "structure": {"cell": {"a": 4.544, "c": 20.997}, "sites": [["Ti", "3a", 0, 0, 0], ["Ta", "6c", 0, 0, 0.1412], ["Be", "3b", 0, 0, 0.5], ["Be", "6c", 0, 0, 0.335], ["Be", "18h", 0.1633, 0.8367, 0.2511]], "relaxed_in": "r²SCAN", "starting_structure": "a calculated one from the Open Quantum Materials Database"}, "ground_state": {"method": "r²SCAN", "program": "dft", "energy_above_hull_meV_per_atom": 14, "magnetic_order": "antiferromagnetic", "kind_of_order_is_decided_in_this_method": false}, "notes_on_the_results": {"notes": ["At Ta, Be1, Be2 and Be3, a coarser mesh of k-points may change the gradient by up to a quarter, or by 0.04 × 10²¹ V/m² where it is small.", "The remaining notes are on the crystal's structure and ground state.", "The magnetic order is undecided, since the lowest states are too close to rank with confidence. DFT often gives a metal weak moments that the real one lacks, so this one's may not be real."]}, "run_times": {"this_property": ["r²SCAN single point with electric field gradients, 2 runs (24 atoms, spin-polarised): 32 s (432 k-points) and 60 s (784 k-points) on 16 vCPUs (Intel Xeon)."]}}